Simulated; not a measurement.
{"formula": "SrZr(BO3)2", "space_group": "R-3", "property": "relaxed structure and formation energy", "method": {"name": "r²SCAN", "program": "dft", "known_error": "On oxides and halides in our tests, it missed measured formation enthalpies by 0.07 eV per atom and volumes by 1% on average. Its competing phases and elements may have used any of our builds. Put on one zero, their energies agreed within 0.13 meV per atom in nine of ten, but about one magnetic run in fifty ended in another state."}, "notes": ["A learned potential took the relaxation's first steps, and DFT finished it. No distortion of lower symmetry was looked for, except any that an order of spins or orbitals brings, so the crystal may be unstable against one.", "The hull is built from a list of measured and predicted phases of these elements, in the same method. Most of those were relaxed by a learned potential and then loosely by DFT, which in a few left the potential's cell as it was.", "In our tests the cohesive energies of 22 transition metals missed by 0.4 eV per atom on average, and a compound carries its elements' errors in proportion.", "Our list of phases has no other structure of this formula, so none was compared.", "The gap in r²SCAN is typically 20 to 30% too narrow, by our tests."], "structure": {"cell": {"a": 5.049, "c": 16.655}, "sites": [["Sr", "3a", 0, 0, 0], ["Zr", "3b", 0, 0, 0.5], ["B", "6c", 0, 0, 0.2401], ["O", "18f", 0.0375, 0.4268, 0.908]], "relaxed_in": "r²SCAN", "before_relaxation": {"source": "a calculated one, made by putting other elements into a structure from the Materials Project or the Crystallography Open Database and relaxing it with the learned potential PET-OMat", "space_group": "R-3", "cell": {"a": 5.077, "c": 16.873}, "sites": [["Sr", "3a", 0, 0, 0], ["Zr", "3b", 0, 0, 0.5], ["B", "6c", 0, 0, 0.2396], ["O", "18f", 0.037, 0.426, 0.9076]]}}, "values": {"formation_energy_eV_per_atom": -3.171, "energy_above_hull_meV_per_atom": 0, "cohesive_energy_eV_per_atom": 6.86, "band_gap_eV": 5.27, "gap_is_direct": true, "least_direct_gap_eV": 5.27, "density_g_per_cm3": 4.02, "volume_Å3_per_atom": 12.25, "magnetic_order": "none", "dimensions_of_bonding": 3, "is_polar": false, "nearest_neighbours_Å": {"B–O": 1.37, "Zr–O": 2.09, "Sr–O": 2.57}, "neighbours": {"Sr": "6 O at 2.57 Å [SrO₆ octahedron; 6 more O at 3.36 Å]", "Zr": "6 O at 2.09 Å [ZrO₆ octahedron]", "B": "3 O at 1.37 Å", "O": "1 B at 1.37 Å, 1 Zr at 2.09 Å (B–O–Zr 130°) and 1 Sr at 2.57 Å"}, "lowest_mixture_of_other_formulas": [{"formula": "SrB2O4", "space_group": "P2_1/c", "share_of_atoms": 0.7, "formation_energy_eV_per_atom": -2.923, "structure_is_by_analogy": true}, {"formula": "ZrO2", "space_group": "P2_1/c", "share_of_atoms": 0.3, "formation_energy_eV_per_atom": -3.742, "structure_is_from": "the Materials Project"}], "energy_above_that_mixture_meV_per_atom": -3}, "notes_on_the_results": {"notes": ["Through its 6 O, Sr shares corners with 6 Zr and 6 B. Through its 6 O, Zr shares corners with 6 Sr and 6 B. Through its 3 O, B shares corners with 3 Sr and 3 Zr.", "The formation energy is relative to fcc Sr (ferromagnetic in r²SCAN, unlike the real metal; the moments lower that metal by about 8 meV per Sr atom), ω-Zr (lower in r²SCAN than its usual form), α-rhombohedral B and O₂ molecules.", "The SrB₂O₄ in the mixture lies 7 meV per atom below a measured form, which is in space group Pbcn (COD 2004652).", "The relaxed crystal is itself among the listed phases, one from OQMD.", "No moments survive from a start with parallel spins.", "The band gap is direct, at the zone-boundary point k = (0, 0.5, 1). Here k is in the reciprocal axes of the conventional cell."]}, "run_times": {"relaxation_and_ground_state": ["The learned potential PET-MAD, first guess at the structure, which DFT may not use (10 atoms): 15 s on 4 vCPUs (AMD EPYC).", "r²SCAN single point, 2 runs (10 atoms): 4 s (81 k-points, spin-polarised) and 5 s (320 k-points) on 4 vCPUs (AMD EPYC).", "r²SCAN relaxation (10 atoms, 81 k-points, 6 steps): 6 s on 4 vCPUs (AMD EPYC).", "r²SCAN single point with band energies, 2 runs (10 atoms, 81 k-points): 6 s (bands at 7 k-points) and 9 s (bands at 90 k-points) on 4 vCPUs (AMD EPYC).", "Together these used 3.0 vCPU-minutes."]}}